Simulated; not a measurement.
{"formula": "As2SeS2", "space_group": "P2_1/c", "property": "point defect", "of": {"defect": "Se on As's site", "site": ["As", "4e", 0.053, 0.1288, 0.2786]}, "method": {"name": "HSE06 supercell at one k-point, with the atoms held where r²SCAN+rVV10 left them after a search in PBEsol, and corrected for its size", "program": "VASP 6.6.1, with our DFT code for the band gap and the permittivities, and pydefect 0.10.1 for the correction"}, "notes": ["Charges from +1 to −1 were calculated, in a supercell of 60 atoms whose images lie 9.5 Å apart. There, at one mean-value k-point, away from Γ, VASP relaxed twelve defect structures with PBEsol, and then, with r²SCAN+rVV10, the best at each charge that the defect held. A relaxation stops, often at its first step in the second functional, once it is predicted to gain under 4 meV more in the first or 8 meV in the second, and that gain is counted. One that runs out of steps may have up to 50 meV left. The size correction (after Kumagai and Oba) uses a static permittivity of 7.8 to 15.4 by axis. Of two sites it is on the one that is lowest at a charge of +1, by 0.25 eV in PBEsol. Its other charges were started only there, and on another site its levels may differ.", "Only the nearest neighbours are listed, so longer bonds may be left out.", "The remaining notes are on the crystal's structure and ground state.", "The gap in r²SCAN+rVV10 is typically 20 to 30% too narrow, by our tests."], "caution": "Some of these results are doubtful; see the notes after them.", "values": {"host_band_gap_eV": 1.79, "stable_charges": [1, 0, -1], "transition_levels": [{"charges": "+1/0", "above_valence_band_eV": 1.07, "below_conduction_band_eV": 0.73}, {"charges": "0/-1", "above_valence_band_eV": 1.07, "below_conduction_band_eV": 0.72}]}, "structure": {"cell": {"a": 4.483, "b": 9.459, "c": 11.922, "beta": 107.48}, "sites": [["As", "4e", 0.053, 0.1288, 0.2786], ["As", "4e", 0.288, 0.673, 0.9832], ["Se", "4e", 0.1803, 0.0825, 0.6633], ["S", "4e", 0.0603, 0.7044, 0.5987], ["S", "4e", 0.3688, 0.6313, 0.3831]], "relaxed_in": "r²SCAN+rVV10", "starting_structure": "a calculated one from the Materials Project"}, "ground_state": {"method": "r²SCAN+rVV10", "program": "our DFT code", "energy_above_hull_meV_per_atom": 20, "magnetic_order": "none"}, "notes_on_the_results": {"notes": ["VASP then ran HSE06 on three of the defect's structures and on the perfect cell, with the atoms held. Those are the states that were stable in r²SCAN or might become so, and the hybrid hasn't tested any other charge. The valence-band top is the perfect cell's highest level, moved by r²SCAN's step from its k-point to the true top, and the gap of 1.8 eV is HSE06's by our DFT code.", "As the Fermi level rises through the gap, the defect's charge goes from +1 to 0, then −1. (+1/0) lies 1.07 eV above the valence-band top and 0.73 eV below the conduction-band bottom. (0/−1) lies 1.07 eV above the valence-band top and 0.72 eV below the conduction-band bottom.", "Counting from the valence-band top, the study from r²SCAN+rVV10's energies, in the same gap, has (+1/0) at 1.02 eV; (0/−1) at 1.09 eV.", "At a charge of +1, it has 2 S at 2.20 to 2.24 Å and 1 Se at 2.72 Å, where As had 2 S at 2.26 to 2.31 Å and 1 Se at 2.45 Å, and lies 0.3 Å off the site, and one S and one Se have formed a bond of 2.56 Å. At a charge of 0, with one unpaired electron and 75% of the atoms' spin on two Se, it has 2 S at 2.20 Å, where As had 2 S at 2.26 to 2.31 Å and 1 Se at 2.45 Å (of which 1 Se is now 2.96 Å away), and lies 0.3 Å off the site. At a charge of −1, it has 2 S at 2.19 Å, where As had 2 S at 2.26 to 2.31 Å and 1 Se at 2.45 Å (of which 1 Se is now 3.35 Å away), and lies 0.6 Å off the site.", "The charge 0 is stable by only 0.01 eV, which is within this method's error, so it may not be stable at all.", "The remaining notes are on the crystal's structure and ground state.", "The crystal's relaxation moved far from the starting structure.", "The crystal lies 20 meV per atom above another structure of this formula, one from our own calculations in space group P2_1/c too but with its atoms arranged differently."], "on_the_method": {"known_error": "This sort of defect wasn't checked systematically, but donors' levels deeper than 0.1 eV were 0.3 eV from measured ones on average, and anion vacancies' 0.5 eV."}}, "run_times": {"this_property": ["Our DFT code, r²SCAN single point (20 atoms, 20 k-points): 13 s on 4 vCPUs (AMD EPYC).", "Our DFT code, r²SCAN single point (20 atoms, 84 k-points): 14 s on 16 vCPUs (AMD EPYC).", "Our DFT code, r²SCAN single point with band energies, 2 runs (20 atoms, 20 k-points): 9 s (bands at 19 k-points) and 15 s (bands at 63 k-points) on 16 vCPUs (AMD EPYC).", "Our DFT code, HSE06 single point with band energies (20 atoms, 45 k-points, bands at 2 k-points): 3.9 min on 32 vCPUs (AMD EPYC).", "Our DFT code, r²SCAN single point with band energies (20 atoms, 48 k-points, bands at 4 k-points): 9 s on 16 vCPUs (AMD EPYC).", "Our DFT code, r²SCAN DFPT Γ-point phonons, permittivity and Born charges with their ground state (20 atoms, 48 k-points, further k-points of its own for the field's response): 2.5 min on 16 vCPUs (AMD EPYC).", "pydefect, finite-size charge corrections, 13 runs: 2 to 3 s each on 4 vCPUs, summing to 36 s.", "Its runs, timed or not, include those on the perfect crystal, and the semilocal search for the defect's structures."]}}